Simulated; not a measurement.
{"title": "Co-reactant's ligand exchange, on α-cristobalite SiO₂(101) with 4.9 single silanols per nm²: first SnCl₄ binds at O–H and loses Cl as HCl; and in this step H₂O replaces the grafted group's Cl with OH, releasing HCl", "sort": "co-reactant's ligand exchange", "process": "Steps of this sort occur in a co-reactant's half-cycle of atomic layer deposition. These molecules and this surface are one of many combinations that were calculated for comparison, and need not be a working process.", "equation": "O–SnCl₃* + H₂O → O–SnCl₂(OH)* + HCl", "notation": "A star marks what is bound to the surface. The atoms before a grafted atom count the surface's hydrogens that its ligands have taken, and it may be bonded to more.", "surface": "α-cristobalite SiO₂(101) with 4.9 single silanols per nm², carrying the product of O–H* + SnCl₄ → O–SnCl₃* + HCl. Its Sn atom is bonded to one O of the face's own", "molecules": ["SnCl₄, tin tetrachloride", "H₂O, water", "HCl, hydrogen chloride"], "series": [{"series": "on several surfaces: first SnCl₄ binds at X–H and loses Cl as HCl; and in this step H₂O replaces the grafted group's Cl with OH, releasing HCl", "what_changes": "the surface", "here": "α-cristobalite SiO₂(101) with 4.9 single silanols per nm²"}, {"series": "on α-cristobalite SiO₂(101) with 4.9 single silanols per nm²: first MCl₄ binds at O–H and loses Cl as HCl; and in this step H₂O replaces the grafted group's Cl with OH, releasing HCl", "what_changes": "the central atom M", "here": "Sn"}, {"series": "on α-cristobalite SiO₂(101) with 4.9 single silanols per nm²: first SnL₄ binds at O–H and loses L as HL; and in this step H₂O replaces the grafted group's L with OH, releasing HL", "what_changes": "the ligand L", "here": "Cl"}, {"series": "on α-cristobalite SiO₂(101) with 4.9 single silanols per nm²: first a precursor of Sn binds at O–H and loses Cl as HCl; and in this step H₂O replaces the grafted group's Cl with OH, releasing HCl", "what_changes": "the rest of the precursor", "here": "SnCl₄"}, {"series": "on α-cristobalite SiO₂(101) with 4.9 single silanols per nm²: first SnCl₄ binds at O–H and loses Cl as HCl; and in this step HY replaces the grafted group's Cl with Y, releasing HCl", "what_changes": "the molecule HY", "here": "H₂O"}, {"series": "on α-cristobalite SiO₂(101) with 4.9 single silanols per nm²: first SnCl₄ binds at O–H and loses Cl as HCl; and in this step H₂O replaces the grafted group's Cl with OH, releasing HCl, with or without a helper, whose own adsorption counts in energies from the gas", "what_changes": "the helping molecule", "here": "none"}], "method": {"slab": "The slab was cut from the bulk crystal, with two sheets of tetrahedra. Its lowest layers are held at the bulk's places, and their cut bonds are capped with H. Its top was annealed with the learned potential PET-MAD-S 1.6, and r²SCAN+rVV10 then chose among several forms. The cell has r²SCAN+rVV10's own lattice constants. For this record DFT relaxed all but the 40 held atoms of the slab's 115 (SnSi₃₂H₁₅O₆₄Cl₃), in a periodic cell of 12.86 by 12.86 Å at 99° (1.63 nm²) that is 25 Å high. Any DFT that went into making the slab beforehand, as for its lattice constants, was done in our DFT code, another plane-wave PAW code.", "dft": "Plane-wave PAW DFT in VASP 6.6.1, with a cutoff of 500 eV, the Γ point alone, Gaussian smearing of 0.01 eV and a dipole correction. Each gas is one molecule in a box, at the same cutoff. The PAW datasets are VASP's Cl_h, H_GW, O_GW_new, Si and Sn_d, whose projectors are applied in real space on slabs. Structures were converged on r²SCAN+rVV10's own forces, to 0.03 eV/Å unless a doubt says otherwise, by our optimiser, in which a learned potential only chooses the next point. Each energy is then a single point from a fresh start, with its total moment held at a whole number. Where a closed shell on a slab had orbitals that polarise easily, or a narrow gap, a start with opposed moments was tried too, and a triplet if that won, if the gap was narrow or, in r²SCAN+rVV10, if one atom had filled and empty levels close together. A molecule with a small gap was tried at other total moments. Other methods began from r²SCAN+rVV10's moments, and on a slab kept an open shell's total. The lowest state is given, and that search can miss a lower one. The values in HSE06-D3(BJ), rev-vdW-DF2 and RPBE are such single points on r²SCAN+rVV10's structures, and not those methods' own minima or saddles. RPBE has no dispersion term, so can put a state that dispersion binds, as it does a large adsorbed molecule, far too high. Short launches in RPBE start each run, seed its spins, and print the charges of r²SCAN+rVV10's orbitals, which they then hold still. Their energies and forces, of which VASP can warn, aren't used.", "search": "Paths were searched with the potential PET-MAD (PET-MAD-S 1.6, learned from r²SCAN without spin), with D3(BJ) added. From 8 choices of reacting atoms it relaxed 216 poses with the bonds half made, tried to climb from 32 of them to saddles, and drove the bonds from 20 other starts, and found 27 paths, repeats included. The choices were of these sorts: at the grafted Sn, with the molecule's hydrogen going straight to the Cl; at the grafted Sn, with the molecule's proton passed on by an OH bonded to one Si. A second learned potential made 166 further searches for saddles and relaxed 200 poses of the adsorbed gas. 6 of the lowest paths were then tried in DFT. The record gives one that runs downhill from the gas if there is one, and otherwise the lowest, preferring those without side reactions. Each saddle has a negative curvature in DFT, and was followed down on both sides. A lower path, or another reaction altogether, may exist. Any barrier between the gas and the path's start wasn't searched for in DFT.", "clusters": "A value “on a cluster” is the slab's in HSE06-D3(BJ), plus the named method's less HSE06-D3(BJ)'s on H7Cl3O3SiSn, which is cut from each structure around the reacting atoms, with H on its 4 cut bonds. A gas is its own cluster. Those runs are PySCF's, all-electron and scalar-relativistic (X2C), with density fitting and no counterpoise correction. The functionals are in x2c-TZVPPall with added diffuse functions, and the VV10 and rVV10 terms are evaluated on densities that were converged without them. CCSD(T) is on restricted Hartree–Fock orbitals in x2c-TZVPPall, with a frozen core, and without the empty natural orbitals that MP2 and HSE06 hardly fill. MP2 adds those orbitals and the step to x2c-QZVPPall with diffuse functions, without extrapolating. Whatever the cluster leaves out, such as most of a molecule's binding by dispersion, stays the hybrid's. As a test of the cut, the change from r²SCAN+rVV10 to HSE06-D3(BJ) in the barrier differs by 0.01 eV between cluster and slab, or 1% of that value. In six other cases, ωB97M-V's values on a cluster lay a mean 0.07 eV (6%) from its values on the whole slab in our DFT code, mostly binding more, and 0.19 eV (25%) for one adsorption.", "zero_point_terms": "They are harmonic, from the vibrations of 11 atoms at and around the reacting bonds, with all the others held. Each is for r²SCAN+rVV10's own states, and needn't suit a method whose value is between others. DFT's are from central differences of 0.03 Å, which soften the turning of an X–H, so that a free H₂'s or HF's reads up to about 200i cm⁻¹. "}, "known_errors": ["This sort of step missed our check against measurements. Against 4 measured apparent activation energies, of silanes with silica's OH and of water with Al–CH₃, with zero-point terms added, r²SCAN+rVV10 was off by 0.27 eV on average (31% of their mean size), and too low in 2. On the same structures the error was 0.26 eV (30%) in HSE06-D3(BJ), 0.28 eV (33%) in rev-vdW-DF2, 0.48 eV (56%) in RPBE. Of 5 differences over 0.3 eV between those cases, r²SCAN+rVV10 had the right sign in 3, and was off by 0.45 eV (55%) on average. One reference was measured in supercritical CO₂, and one is our slope through two measured rates. No barrier of a metal precursor, or on a nitride, was checked. As a rough test of energies, one molecule's ligand exchanges in r²SCAN+rVV10 released this share of a whole cycle's measured heat, which includes the film's condensation: 72% for Al₂O₃. These checks, and any counts of repeated searches, are from calculations in our DFT code, another code. On our DFT code's structures for 81 cases, VASP's barriers and energies differed from that code's by a mean 0.016 eV in r²SCAN+rVV10 (1.4% of their mean size), by 0.009 eV or less in HSE06-D3(BJ) and RPBE (under 1%), and by 0.031 eV in rev-vdW-DF2 (3%). In the 38 quickest of 64 cases that were repeated whole, r²SCAN+rVV10's values differed by a median 0.013 eV (1%). But three of those searches ended with another path or site, and had values up to fourfold, or 1.5 eV, apart.", "In 97 random steps of this kind, searched with one potential, a second search with twice the tries found a path more than 0.1 eV lower, or one with no barrier, in 16, where barriers averaged 0.9 eV. Three slower ones hadn't ended, and neither search can find a mechanism that wasn't among its routes.", "In our DFT code, a finer k-mesh moved barriers and reaction energies by under 0.01 eV on average (under 1%), and by 0.17 eV at most.", "Energies are electronic ones, extrapolated to no smearing, with no zero-point, thermal or entropy terms and no spin–orbit coupling. They hold for this slab and coverage, and the slab's size wasn't varied for this case."], "reacting_bonds": {"site_and_mechanism": "at the grafted Sn, with the molecule's proton passed on by an OH bonded to one Si", "bonds_to_form": ["Sn112–O116", "H117–O104", "H108–Cl114"], "bonds_to_break": ["O116–H117", "O104–H108"], "bonds_free_to_break_or_stay": ["Sn112–Cl114"]}, "outcome": "One saddle was found on the path. The path's largest rise is from the adsorbed complex to the products apart.", "values": [{"quantity": "barrier", "definition": "The energy of the saddle less that of the adsorbed complex. The path itself starts 0.10 eV above the latter, and no barrier between those two was calculated.", "eV": {"r²SCAN+rVV10": 1.01, "CCSD(T) on a cluster": 1.05, "HSE06-D3(BJ)": 1.01, "rev-vdW-DF2": 0.91, "RPBE": 0.9, "ωB97M-V on a cluster": 1.1}, "agreement": "The slab's 3 methods with dispersion span 0.10 eV, or 10% of r²SCAN+rVV10's value.", "zero_point_term_to_add_eV": {"r²SCAN+rVV10": -0.13}}, {"quantity": "saddle's energy from the gas", "definition": "The energy of the saddle less that of the reactants apart. It's negative where the saddle lies below the gas's level.", "eV": {"r²SCAN+rVV10": -0.07, "CCSD(T) on a cluster": 0.05, "HSE06-D3(BJ)": -0.03, "rev-vdW-DF2": -0.06, "RPBE": 0.25, "ωB97M-V on a cluster": 0.08}, "agreement": "The slab's 3 methods with dispersion agree on the sign, and span 0.04 eV. RPBE, without dispersion, has the opposite sign to r²SCAN+rVV10. CCSD(T) on a cluster has the opposite sign to r²SCAN+rVV10. ωB97M-V on a cluster has the opposite sign to r²SCAN+rVV10.", "zero_point_term_to_add_eV": {"r²SCAN+rVV10": 0.0}}, {"quantity": "reverse barrier", "definition": "The energy of the saddle less that of the path's end.", "eV": {"r²SCAN+rVV10": 0.04, "CCSD(T) on a cluster": 0.15, "HSE06-D3(BJ)": 0.11, "rev-vdW-DF2": 0.08, "RPBE": 0.19, "ωB97M-V on a cluster": 0.11}, "agreement": "The slab's 3 methods with dispersion span 0.07 eV.", "zero_point_term_to_add_eV": {"r²SCAN+rVV10": -0.01}}, {"quantity": "largest rise", "definition": "Each method's own largest rise from one state to a later one, between the reactants and the products, among the states that it calculated. In r²SCAN+rVV10 it's from the adsorbed complex to the products apart.", "eV": {"r²SCAN+rVV10": 1.47, "CCSD(T) on a cluster": 1.31, "HSE06-D3(BJ)": 1.4, "rev-vdW-DF2": 1.3, "RPBE": 0.9, "ωB97M-V on a cluster": 1.42}, "agreement": "The slab's 3 methods with dispersion span 0.17 eV, or 12% of r²SCAN+rVV10's value.", "zero_point_term_to_add_eV": {"r²SCAN+rVV10": -0.17}}, {"quantity": "adsorption energy", "definition": "The energy of the adsorbed complex less that of the reactants apart. It's negative where the gas binds, before it reacts. Only places near the reacting sites were searched.", "eV": {"r²SCAN+rVV10": -1.09, "CCSD(T) on a cluster": -1.0, "HSE06-D3(BJ)": -1.03, "rev-vdW-DF2": -0.97, "RPBE": -0.65, "ωB97M-V on a cluster": -1.02}, "agreement": "The slab's 3 methods with dispersion agree on the sign, and span 0.12 eV, or 11% of r²SCAN+rVV10's value. RPBE, without dispersion, has the same sign as r²SCAN+rVV10.", "zero_point_term_to_add_eV": {"r²SCAN+rVV10": 0.12}}, {"quantity": "reaction energy", "definition": "The energy of the products apart less that of the reactants apart. It's negative where the step releases energy. The surface after was relaxed from this path's end, and may not be in its lowest form.", "eV": {"r²SCAN+rVV10": 0.38, "CCSD(T) on a cluster": 0.31, "HSE06-D3(BJ)": 0.36, "rev-vdW-DF2": 0.33, "RPBE": 0.18, "ωB97M-V on a cluster": 0.41}, "agreement": "The slab's 3 methods with dispersion agree on the sign, and span 0.05 eV, or 13% of r²SCAN+rVV10's value. RPBE, without dispersion, has the same sign as r²SCAN+rVV10.", "zero_point_term_to_add_eV": {"r²SCAN+rVV10": -0.05}}, {"quantity": "reaction energy before anything leaves", "definition": "The energy of the path's end less that of the reactants apart.", "eV": {"r²SCAN+rVV10": -0.12, "CCSD(T) on a cluster": -0.1, "HSE06-D3(BJ)": -0.14, "rev-vdW-DF2": -0.14, "RPBE": 0.06, "ωB97M-V on a cluster": -0.03}, "agreement": "The slab's 3 methods with dispersion agree on the sign, and span 0.02 eV, or 17% of r²SCAN+rVV10's value. RPBE, without dispersion, has the opposite sign to r²SCAN+rVV10.", "zero_point_term_to_add_eV": {"r²SCAN+rVV10": 0.01}}, {"quantity": "desorption energy of what leaves", "definition": "The energy of the products apart less that of the path's end. It includes the surface's relaxation afterwards, and no barrier to it was searched for.", "eV": {"r²SCAN+rVV10": 0.5, "CCSD(T) on a cluster": 0.41, "HSE06-D3(BJ)": 0.5, "rev-vdW-DF2": 0.47, "RPBE": 0.12, "ωB97M-V on a cluster": 0.43}, "agreement": "The slab's 3 methods with dispersion agree on the sign, and span 0.03 eV, or 6% of r²SCAN+rVV10's value. RPBE, without dispersion, has the same sign as r²SCAN+rVV10.", "zero_point_term_to_add_eV": {"r²SCAN+rVV10": -0.06}}], "rate_constants": {"about": "log₁₀ of rates in s⁻¹ over one saddle at one site, by harmonic transition-state theory. Each takes its method's energies, and r²SCAN+rVV10's quantum vibrations of the atoms that the zero-point terms cover, with those under 50 cm⁻¹ raised to that. The spread is that of the methods with dispersion. It isn't the whole error, since tunnelling, other paths, anharmonic motion and the other atoms' entropy are left out. None is given where a barrier is too low for the theory, or from a molecule that the method binds by under 3kT. They haven't been checked against measurements, and aren't rates of growth or etching.", "tables": [{"of": "From the gas over the saddle. It's for a free site and an ideal gas at 1 Torr, and holds while adsorbed molecules mostly desorb again. None is given where they would mostly fill the site. The products lie above this saddle, so the whole step can be far slower.", "rates": [{"celsius": 200, "log10_per_second": {"r²SCAN+rVV10": 2.7, "CCSD(T) on a cluster": 1.4, "HSE06-D3(BJ)": 2.2, "rev-vdW-DF2": 2.6, "RPBE": -0.7, "ωB97M-V on a cluster": 1.0}, "spread_in_decades": 1.7}, {"celsius": 300, "log10_per_second": {"r²SCAN+rVV10": 2.5, "CCSD(T) on a cluster": 1.4, "HSE06-D3(BJ)": 2.1, "rev-vdW-DF2": 2.4, "RPBE": -0.3, "ωB97M-V on a cluster": 1.1}, "spread_in_decades": 1.4}, {"celsius": 400, "log10_per_second": {"r²SCAN+rVV10": 2.3, "CCSD(T) on a cluster": 1.4, "HSE06-D3(BJ)": 2.0, "rev-vdW-DF2": 2.3, "RPBE": -0.1, "ωB97M-V on a cluster": 1.2}, "spread_in_decades": 1.1}]}, {"of": "From the adsorbed complex over the saddle. The molecule can desorb instead, so this doesn't rank gases by how readily they react. The products lie above this saddle, so the whole step can be far slower.", "rates": [{"celsius": 100, "log10_per_second": {"r²SCAN+rVV10": 0.3, "CCSD(T) on a cluster": -0.1, "HSE06-D3(BJ)": 0.4, "rev-vdW-DF2": 1.8, "RPBE": 2.0, "ωB97M-V on a cluster": -0.8}, "spread_in_decades": 2.6}, {"celsius": 200, "log10_per_second": {"r²SCAN+rVV10": 2.9, "CCSD(T) on a cluster": 2.5, "HSE06-D3(BJ)": 2.9, "rev-vdW-DF2": 4.0, "RPBE": 4.1, "ωB97M-V on a cluster": 1.9}, "spread_in_decades": 2.1}, {"celsius": 300, "log10_per_second": {"r²SCAN+rVV10": 4.5, "CCSD(T) on a cluster": 4.2, "HSE06-D3(BJ)": 4.6, "rev-vdW-DF2": 5.4, "RPBE": 5.5, "ωB97M-V on a cluster": 3.7}, "spread_in_decades": 1.7}, {"celsius": 400, "log10_per_second": {"r²SCAN+rVV10": 5.6, "CCSD(T) on a cluster": 5.4, "HSE06-D3(BJ)": 5.7, "rev-vdW-DF2": 6.5, "RPBE": 6.5, "ωB97M-V on a cluster": 5.0}, "spread_in_decades": 1.5}]}, {"of": "Backwards from the path's end over the saddle. The molecule can desorb instead, so this doesn't rank gases by how readily they react.", "rates": [{"celsius": 100, "log10_per_second": {"r²SCAN+rVV10": 11.5, "CCSD(T) on a cluster": 10.1, "HSE06-D3(BJ)": 10.6, "rev-vdW-DF2": 11.0, "RPBE": null, "ωB97M-V on a cluster": 10.6}, "spread_in_decades": 1.4}, {"celsius": 200, "log10_per_second": {"r²SCAN+rVV10": 11.6, "CCSD(T) on a cluster": 10.4, "HSE06-D3(BJ)": 10.8, "rev-vdW-DF2": 11.2, "RPBE": null, "ωB97M-V on a cluster": 10.9}, "spread_in_decades": 1.2}, {"celsius": 300, "log10_per_second": {"r²SCAN+rVV10": 11.6, "CCSD(T) on a cluster": 10.7, "HSE06-D3(BJ)": 11.0, "rev-vdW-DF2": 11.3, "RPBE": null, "ωB97M-V on a cluster": 11.0}, "spread_in_decades": 0.9}, {"celsius": 400, "log10_per_second": {"r²SCAN+rVV10": 11.7, "CCSD(T) on a cluster": 10.9, "HSE06-D3(BJ)": 11.1, "rev-vdW-DF2": 11.4, "RPBE": null, "ωB97M-V on a cluster": 11.2}, "spread_in_decades": 0.8}]}]}, "notes": ["A separate search over sites and conformers found no product of this equation alone that lies more than 0.05 eV below this path's.", "HSE06-D3(BJ)'s exact exchange is on VASP's coarser grid (PRECFOCK = Fast). "], "states": {"about": "All of these are r²SCAN+rVV10's, unless a key names another method. An atom's number is its place in the cell, and a bonded neighbour is any atom within about 1.3 times the sum of the covalent radii, which at a saddle can be a mere contact. Energies count from the surface before the step, with any arriving gas far away. An imaginary wavenumber is from DFT's curvature along a direction that the optimiser's model gave, so its size is roughly a lower limit. Stiff vibrations are the harmonic ones above 1300 cm⁻¹, of the atoms around the reacting bonds alone. A slab's gap and edges are those of the whole thin slab at its k-points, surface states and underside included, so they aren't the material's own. Where a molecule has no bound empty level, its LUMO is a state of its box. The dipole is the whole cell's, and is positive where its positive end is on top. Bader's charges are from VASP's smooth valence density, in basins that critic2 found, and in tests lay up to 0.23 e from those of our DFT code (about 6% of Si's, and 10% of H's). ", "in_order": [{"state": "the surface before the step", "is": "a minimum", "lengths_Å": {"H108–Cl114": 3.85, "O104–H108": 0.97, "Sn112–Cl114": 2.34}, "stiff_vibrations_per_cm": [3597], "bonded_neighbours_Å": {"O104": "H108 0.97, Si81 1.66, Sn112 2.49", "H108": "O104 0.97", "Sn112": "O98 1.94, O104 2.49, Cl115 2.30, Cl113 2.33, Cl114 2.34", "Cl114": "Sn112 2.34"}, "bader_charges_e": {"O104": -1.49, "H108": 0.7, "Sn112": 2.23, "Cl114": -0.53}, "gap_eV": {"r²SCAN+rVV10": 4.35, "HSE06-D3(BJ)": 5.32}, "band_edges_from_the_vacuum_eV": {"r²SCAN+rVV10": {"highest_filled": -8.24, "lowest_empty": -3.89}, "HSE06-D3(BJ)": {"highest_filled": -8.92, "lowest_empty": -3.6}}, "dipole_e_Å": -0.32}, {"state": "the arriving gas", "is": "a molecule of H₂O", "lengths_Å": {"O116–H117": 0.96}, "stiff_vibrations_per_cm": [1629, 3778, 3882], "bonded_neighbours_Å": {"O116": "H117 0.96, H118 0.96", "H117": "O116 0.96"}, "bader_charges_e": {"O116": -1.25, "H117": 0.62}, "homo_lumo_gap_eV": {"r²SCAN+rVV10": 7.19, "HSE06-D3(BJ)": 7.95}}, {"state": "the adsorbed complex", "is": "a minimum off the path, the lowest that was found with the gas whole, which may lie at another site", "energy_eV": -1.09, "lengths_Å": {"O116–H117": 0.99, "O116–Sn112": 2.23, "H117–O105": 1.79}, "stiff_vibrations_per_cm": [1655, 3334, 3377, 3761], "bonded_neighbours_Å": {"O105": "H109 0.97, Si82 1.64", "Sn112": "O98 1.95, O116 2.23, Cl115 2.32, Cl113 2.35, Cl114 2.35", "O116": "H118 0.99, H117 0.99, Sn112 2.23", "H117": "O116 0.99"}, "bader_charges_e": {"O105": -1.48, "Sn112": 2.25, "O116": -1.28, "H117": 0.67, "sum over the atoms from the gas": 0.07}, "gap_eV": {"r²SCAN+rVV10": 4.46, "HSE06-D3(BJ)": 5.4}, "dipole_e_Å": -0.24, "other_bonds_since_the_reactants": "O104–Sn112 parted"}, {"state": "the path's start", "is": "a minimum", "energy_eV": -0.99, "lengths_Å": {"Sn112–O116": 2.24, "H117–O104": 1.65, "H108–Cl114": 3.55, "O116–H117": 0.99, "O104–H108": 0.96, "Sn112–Cl114": 2.33}, "other_bonds_since_the_reactants": "O104–Sn112 parted"}, {"state": "the saddle", "is": "a saddle", "energy_eV": -0.07, "lengths_Å": {"Sn112–O116": 1.97, "H117–O104": 1.0, "H108–Cl114": 1.38, "O116–H117": 1.61, "O104–H108": 1.49, "Sn112–Cl114": 3.39}, "angles_deg": {"H117–O116–Sn112": 120, "Cl114–Sn112–O116": 73, "O116–H117–O104": 164, "H108–O104–H117": 93, "O104–H108–Cl114": 167, "Sn112–Cl114–H108": 84}, "stiff_vibrations_per_cm": [1782, 3048, 3541], "bonded_neighbours_Å": {"O104": "H117 1.00, Si81 1.63", "H108": "Cl114 1.38", "Sn112": "O98 1.95, O116 1.97, Cl113 2.28, Cl115 2.31", "Cl114": "H108 1.38", "O116": "H118 0.98, Sn112 1.97", "H117": "O104 1.00"}, "bader_charges_e": {"O104": -1.48, "H108": 0.46, "Sn112": 2.26, "Cl114": -0.5, "O116": -1.27, "H117": 0.71}, "gap_eV": {"r²SCAN+rVV10": 4.58, "HSE06-D3(BJ)": 5.57}, "dipole_e_Å": -0.28, "other_bonds_since_the_reactants": "O104–Sn112 parted"}, {"state": "the path's end", "is": "a minimum", "energy_eV": -0.12, "lengths_Å": {"Sn112–O116": 1.96, "H117–O104": 0.99, "H108–Cl114": 1.33, "O116–H117": 1.63, "O104–H108": 1.68, "Sn112–Cl114": 4.51}, "stiff_vibrations_per_cm": [2259, 3141, 3453], "bonded_neighbours_Å": {"O104": "H117 0.99, Si81 1.62", "H108": "Cl114 1.33", "Sn112": "O98 1.95, O116 1.96, Cl113 2.28, Cl115 2.29", "Cl114": "H108 1.33", "O116": "H118 0.98, Sn112 1.96", "H117": "O104 0.99"}, "bader_charges_e": {"O104": -1.51, "H108": 0.42, "Sn112": 2.25, "Cl114": -0.45, "O116": -1.26, "H117": 0.72}, "gap_eV": {"r²SCAN+rVV10": 4.46, "HSE06-D3(BJ)": 5.48}, "dipole_e_Å": -0.25, "other_bonds_since_the_reactants": "O104–Sn112 parted"}, {"state": "the surface after the step", "is": "a minimum", "lengths_Å": {"Sn112–O116": 1.95, "H117–O104": 0.98, "O116–H117": 1.72}, "stiff_vibrations_per_cm": [3411, 3475], "bonded_neighbours_Å": {"O104": "H117 0.98, Si81 1.60", "Sn112": "O116 1.95, O98 1.95, Cl113 2.29, Cl115 2.29", "O116": "H118 0.98, Sn112 1.95", "H117": "O104 0.98"}, "bader_charges_e": {"O104": -1.52, "Sn112": 2.25, "O116": -1.25, "H117": 0.7}, "gap_eV": {"r²SCAN+rVV10": 4.49, "HSE06-D3(BJ)": 5.74}, "band_edges_from_the_vacuum_eV": {"r²SCAN+rVV10": {"highest_filled": -8.11, "lowest_empty": -3.61}, "HSE06-D3(BJ)": {"highest_filled": -9.03, "lowest_empty": -3.3}}, "dipole_e_Å": -0.14, "other_bonds_since_the_reactants": "O104–Sn112 parted"}, {"state": "the leaving gas", "is": "a molecule of HCl", "lengths_Å": {"H108–Cl114": 1.28}, "stiff_vibrations_per_cm": [2970], "bonded_neighbours_Å": {"H108": "Cl114 1.28", "Cl114": "H108 1.28"}, "bader_charges_e": {"H108": 0.28, "Cl114": -0.28}, "homo_lumo_gap_eV": {"r²SCAN+rVV10": 7.8, "HSE06-D3(BJ)": 8.31}}]}, "structures": {"about": "Positions in Å of the reacting groups and the atoms that hold them, with the vacuum along +z. The slab is periodic in its plane, so two bonded atoms may be printed a cell apart. The minima and saddles are r²SCAN+rVV10's.", "the path's start": "Si81 5.12 12.30 12.77; O98 1.37 11.32 13.70; O104 5.00 11.66 14.28; H108 5.48 12.13 14.97; Sn112 1.23 10.85 15.59; Cl113 -0.91 11.81 15.90; Cl114 2.43 12.49 16.74; Cl115 0.68 8.69 16.19; O116 3.28 9.97 15.35; H117 3.92 10.60 14.93; H118 3.41 9.12 14.90", "the saddle": "Si81 5.13 12.33 12.79; O98 1.19 11.14 13.91; O104 5.01 11.80 14.33; H108 4.15 12.68 15.17; Sn112 1.68 10.21 15.56; Cl113 0.82 11.23 17.41; Cl114 3.17 13.23 15.96; Cl115 0.72 8.11 15.61; O116 3.62 9.91 15.41; H117 4.53 10.98 14.61; H118 3.85 9.06 15.00", "the path's end": "Si81 5.13 12.33 12.82; O98 1.22 11.14 13.88; O104 5.01 11.85 14.37; H108 4.36 13.12 15.25; Sn112 1.73 10.15 15.48; Cl113 1.39 11.55 17.25; Cl114 3.77 14.15 15.85; Cl115 0.53 8.21 15.71; O116 3.66 9.83 15.34; H117 4.52 11.05 14.67; H118 3.94 9.03 14.85"}, "run_times": ["search for the lowest product with the learned potential PET-MAD and D3(BJ), 2 runs (117 to 118 atoms): 303 to 492 s each on 16 vCPUs (AMD EPYC, Intel Xeon).", "first guesses at the step's saddles with the learned potential PET-MAD and D3(BJ), 2 runs (117 to 118 atoms): 427 to 516 s each on 16 vCPUs (AMD EPYC).", "relaxations with a learned potential, and not DFT, 3 runs (115 to 118 atoms): 43 to 45 s each on one shared H100.", "checks of the proposed structures with the learned potential PET-MAD and D3(BJ), 3 runs (117 to 118 atoms): 37 to 211 s each on 8 vCPUs (AMD EPYC, Intel Xeon).", "search for the step's paths with the learned potential PET-MAD and D3(BJ) (118 atoms): 6,078 s on 16 vCPUs (AMD EPYC).", "searches for saddles and their ends with a learned potential, and not DFT, 3 runs (118 atoms): 23 to 227 s each on one shared H100.", "single points of a molecule or a capped cluster in HSE06-D3(BJ), ωB97M-V, r²SCAN+rVV10, in a triple-zeta basis, in PySCF, 7 runs (2 to 15 atoms): 11 to 218 s each on 8 vCPUs (AMD EPYC).", "CCSD(T) of a molecule or a capped cluster in a triple-zeta basis, with MP2 in a quadruple-zeta one, in PySCF, 5 runs (12 to 15 atoms): 272 to 891 s each on 16 vCPUs (AMD EPYC, Intel Xeon).", "CCSD(T) of a molecule or a capped cluster in a triple-zeta basis, with MP2 in a quadruple-zeta one, in PySCF, 2 runs (2 to 3 atoms): 8 to 9 s each on 8 vCPUs (AMD EPYC)."]}